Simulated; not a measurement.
{"formula": "Na3Li2IrO6", "space_group": "C2/m", "property": "magnetic ground state among collinear orders", "method": {"name": "r²SCAN", "program": "The DFT code, and the DFT code for spin–orbit coupling, in r²SCAN's locally collinear form", "known_error": "On oxides and halides that come out as metals without a U in our tests, it told rightly whether a magnet has a net moment or is an antiferromagnet in 25 of 44, and gave moments to 32 of 38 that have no magnetic order. Its competing phases and elements may have used any of our builds. Put on one zero, their energies agreed within 0.13 meV per atom in nine of ten, but about one magnetic run in fifty ended in another state."}, "notes": ["The moments are spins alone, and a site's is that within a sphere whose radius is about 0.4 of its atom's shortest bond. That holds only a third to three quarters of a 4d or 5d ion's spin.", "A label such as O1 counts that element's sites, in the structure's order.", "The values with spin–orbit coupling rest on a further run, with no atom moved and the spins started along c. All the others leave it out.", "The polarisation is averaged over about 0.1 eV.", "Without a U, r²SCAN can turn an insulating oxide or halide with moments into a metal.", "The magnetic orders were compared without spin–orbit coupling, which is strong on Ir, and can change which is lowest.", "r²SCAN can give a metal moments that are too large, or that the real one lacks, and can choose the wrong order."], "caution": "Some of these results are doubtful; see the notes after them.", "values": {"magnetic_order": "ferromagnetic", "kind_of_order_is_decided_in_this_method": true, "net_moment_μB_per_formula_unit": 2.0, "magnetisation_T": 0.19, "site_moments_μB": {"Ir": 0.8, "O1": 0.12, "O2": 0.12}, "spin_polarisation_at_fermi_level_percent": 100, "whole_band_gap_of_the_insulating_spin_eV": 1.03, "with_spin_orbit": {"sizes_of_spin_moments_μB": {"Ir": 0.71}, "net_spin_moment_μB_per_formula_unit": 1.84}, "without_it_on_the_same_k_points": {"sizes_of_spin_moments_μB": {"Ir": 0.8}, "net_spin_moment_μB_per_formula_unit": 2.0}, "list_of_orders": [{"order": "parallel spins", "energy_meV_per_magnetic_atom": 0}, {"order": "spins opposed in 1/3 of the Ir–Ir pairs at 5.25 Å, none at 5.49 Å and none at 6.28 Å", "energy_meV_per_magnetic_atom": 6.2}, {"order": "spins opposed in 2/3 of the Ir–Ir pairs at 5.25 Å, none at 5.49 Å and all at 6.28 Å", "energy_meV_per_magnetic_atom": 16.6}, {"order": "spins opposed in 2/3 of the Ir–Ir pairs at 5.25 Å, none at 5.49 Å and none at 6.28 Å", "energy_meV_per_magnetic_atom": 16.6}]}, "structure": {"cell": {"a": 5.248, "b": 9.1, "c": 5.487, "beta": 108.48}, "sites": [["Na", "2a", 0, 0, 0], ["Na", "4g", 0, 0.3216, 0], ["Li", "4h", 0, 0.1678, 0.5], ["Ir", "2d", 0, 0.5, 0.5], ["O", "4i", 0.2714, 0, 0.7083], ["O", "8j", 0.2203, 0.3491, 0.7063]], "relaxed_in": "r²SCAN", "starting_structure": "a calculated one from the Alexandria database"}, "ground_state": {"method": "r²SCAN", "program": "The DFT code, and the DFT code for spin–orbit coupling, in r²SCAN's locally collinear form", "energy_above_hull_meV_per_atom": 12}, "notes_on_the_results": {"notes": ["By their coarse meshes of k-points, the list's energies can be several meV off.", "This is the lowest state found from eight collinear starts. The list's distances and energies, per Ir, are from rougher runs with fewer k-points, on the structure relaxed from parallel spins. With the two compared states relaxed and with the full k-points, the best other state (spins opposed in 2/3 of the pairs at 5.25 Å, none at 5.49 Å and all at 6.28 Å) lies 4.1 meV per Ir higher. The list leaves out further states, from +25 up.", "It is a half-metal, with its gap in the minority spin.", "Spin–orbit coupling takes the ground state's density of states at the Fermi level from 0.43 to 0.29 per eV per atom.", "The spins' common axis was held where it started, and another may be lower in energy.", "With spin–orbit coupling, Ir's spin density can point many ways within each atom, and r²SCAN has no unique form for that. The run with it takes the locally collinear form, which follows the spin's direction at each point. The gap and Ir's spin can depend strongly on that choice, and on the code. The projected form, which is the DFT code's default and takes only the spin along one axis, tends to give narrower gaps, and the multicollinear form wider ones. None is known to be the most accurate.", "The integral of the spin density's size, whatever its direction, is 1.96 μB per formula unit with the coupling and 2.08 without it."]}}